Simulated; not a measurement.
{"material": "Ge/Si₀.₁₅₆₂₅Ge₀.₈₄₃₇₅ on Si₀.₁₈₇₅Ge₀.₈₁₂₅(001)", "family": "junctions of silicon, germanium and tin", "design": {"substrate": "Si0.1875Ge0.8125", "face": "001", "first": "Ge", "second": "Si0.15625Ge0.84375"}, "junction": "Ge/Si₀.₁₅₆₂₅Ge₀.₈₄₃₇₅ on Si₀.₁₈₇₅Ge₀.₈₁₂₅(001)", "substrate": "Si0.1875Ge0.8125", "face": "001", "method": "VASP. Each layer is strained to the substrate's lattice and relaxed in r²SCAN+rVV10. Its band edges are HSE06's, plus the shift that spin–orbit coupling gives the valence edge in r²SCAN. A superlattice of the two, relaxed in r²SCAN, lines them up. An alloy's conduction edge is the centre of its lowest unfolded valley. Its valence edge comes from the centre of its cell's three top levels, split again by the standard three-band formula, with its parents' calculated splitting under this strain and the cell's own strength of spin–orbit coupling.", "check_against_measurements": {"summary": "Against 19 measured junctions on (001), the barrier for holes missed by 0.10 eV on average, which passed narrowly. Most were measured by only one laboratory each, 17 have pure silicon as one side, and only three differ in tin, by up to 10%. The four barriers for electrons all join silicon to alloys with at most 35% germanium, so those in germanium-rich or tin alloys are unchecked, as are junctions of germanium with its tin alloys, the (110) face and the gaps.", "properties": {"barrier for holes": {"bar": "met", "least_change_taken_as_resolved": "0.2 eV"}, "barrier for electrons": {"bar": "missed, with only four measured junctions against the six needed, though those were 0.05 eV off on average", "least_change_taken_as_resolved": "0.2 eV"}}}, "limits": "The atoms are at rest and the interfaces abrupt. Each layer is taken as coherent and uniform, whether or not it could be grown so. This method's gaps are mostly too small, by up to about 0.3 eV in cubic III–V compounds, 0.5 in cubic II–VI ones and 0.9 in ZnO, so it can close a narrow gap that is really open. Against the centre of the top levels in cells of 256 atoms, in r²SCAN without spin–orbit coupling, an alloy's valence edge was mostly within 0.04 eV, but up to 0.12 too low in alloys of very unlike anions, whose highest, partly localised level lay up to 0.18 above it. The small cell also mixes the valleys, so the conduction edge can lie 0.3 eV above the cell's lowest level, and is then uncertain by about 0.1.", "definition": "A barrier is the step in energy that a carrier meets in passing from the first layer into the second, as the mean of the superlattice's two interfaces. For electrons it is the second layer's conduction edge less the first's, and for holes the first layer's valence edge less the second's.", "barriers_eV": {"HSE06": {"electrons": 0.03, "holes": 0.15}, "HSE06 with spin–orbit coupling": {"electrons": 0.03, "holes": 0.161}}, "alignment_as_calculated": "of type I, with both carriers in the first layer, though its smaller barrier is near enough to zero for the method's error to change the type", "first_layer": {"material": "Ge", "cell": "four atoms", "unstrained_a_by_Vegards_law_A": 5.65, "mean_strain_in_plane_percent": -0.73, "strain_along_growth_axis_percent": 0.56, "mean_tensile_stress_in_plane_GPa": -1.1, "mean_bond_lengths_A": {"Ge–Ge": 2.439}, "band_gap_eV": {"HSE06": 0.806, "HSE06 with spin–orbit coupling": 0.71}, "HSE06_valleys_above_conduction_edge_eV": {"L": [0.0, 0.0, 0.0, 0.0], "Γ": [0.15], "Δ": [0.15, 0.15, 0.28], "X": [0.36, 0.36, 0.47]}, "r2SCAN_splitting_of_top_two_valence_bands_eV": 0.062, "structure_before_relaxing": {"cell_A": [[3.966, 0.0, 0.0], [0.0, 3.966, 0.0], [0.0, 0.0, 5.689]], "symbols": ["Ge", "Ge", "Ge", "Ge"], "positions_A": [[0.0, 0.0, 0.711], [1.983, 0.0, 2.133], [1.983, 1.983, 3.556], [0.0, 1.983, 4.978]]}, "structure_after_relaxing": {"cell_A": [[3.966, 0.0, 0.0], [0.0, 3.966, 0.0], [0.0, 0.0, 5.681]], "symbols": ["Ge", "Ge", "Ge", "Ge"], "positions_A": [[0.0, -0.0, 0.71], [1.983, 0.0, 2.131], [1.983, 1.983, 3.551], [0.0, 1.983, 4.971]]}}, "second_layer": {"material": "Si0.15625Ge0.84375", "cell": "one special quasirandom structure of 32 atoms", "unstrained_a_by_Vegards_law_A": 5.616, "mean_strain_in_plane_percent": -0.12, "strain_along_growth_axis_percent": -0.0, "mean_tensile_stress_in_plane_GPa": -0.1, "mean_bond_lengths_A": {"Ge–Ge": 2.442, "Si–Ge": 2.403, "Si–Si": 2.365}, "band_gap_eV": {"HSE06": 0.986, "HSE06 with spin–orbit coupling": 0.901}, "HSE06_valleys_above_conduction_edge_eV": {"L": [0.0, 0.02, 0.0, 0.01], "Δ": [0.04, 0.04, 0.04], "X": [0.16, 0.17, 0.16], "Γ": [0.42]}, "splitting_of_top_two_valence_bands_from_its_parents_under_this_strain_eV": 0.012, "small_cells_own_highest_level_above_the_valence_edge_eV": 0.001, "structure_before_relaxing": {"cell_A": [[7.932, 0.0, 0.0], [0.0, 7.932, 0.0], [0.0, 0.0, 11.245]], "symbols": ["Si", "Ge", "Ge", "Ge", "Si", "Ge", "Ge", "Ge", "Ge", "Ge", "Ge", "Ge", "Si", "Ge", "Ge", "Ge", "Ge", "Ge", "Si", "Si", "Ge", "Ge", "Ge", "Ge", "Ge", "Ge", "Ge", "Ge", "Ge", "Ge", "Ge", "Ge"], "positions_A": [[0.0, 0.0, 0.703], [1.983, 0.0, 2.108], [1.983, 1.983, 3.514], [0.0, 1.983, 4.92], [0.0, 0.0, 6.325], [1.983, 0.0, 7.731], [1.983, 1.983, 9.137], [0.0, 1.983, 10.542], [0.0, 3.966, 0.703], [1.983, 3.966, 2.108], [1.983, 5.949, 3.514], [0.0, 5.949, 4.92], [0.0, 3.966, 6.325], [1.983, 3.966, 7.731], [1.983, 5.949, 9.137], [0.0, 5.949, 10.542], [3.966, 0.0, 0.703], [5.949, 0.0, 2.108], [5.949, 1.983, 3.514], [3.966, 1.983, 4.92], [3.966, 0.0, 6.325], [5.949, 0.0, 7.731], [5.949, 1.983, 9.137], [3.966, 1.983, 10.542], [3.966, 3.966, 0.703], [5.949, 3.966, 2.108], [5.949, 5.949, 3.514], [3.966, 5.949, 4.92], [3.966, 3.966, 6.325], [5.949, 3.966, 7.731], [5.949, 5.949, 9.137], [3.966, 5.949, 10.542]]}, "structure_after_relaxing": {"cell_A": [[7.932, 0.0, 0.0], [0.0, 7.932, 0.0], [0.0, 0.0, 11.232]], "symbols": ["Si", "Ge", "Ge", "Ge", "Si", "Ge", "Ge", "Ge", "Ge", "Ge", "Ge", "Ge", "Si", "Ge", "Ge", "Ge", "Ge", "Ge", "Si", "Si", "Ge", "Ge", "Ge", "Ge", "Ge", "Ge", "Ge", "Ge", "Ge", "Ge", "Ge", "Ge"], "positions_A": [[-0.005, 0.009, 0.716], [1.955, 0.006, 2.094], [1.999, 1.978, 3.539], [-0.027, 1.983, 4.937], [-0.004, 0.005, 6.311], [1.959, 0.008, 7.686], [1.969, 1.978, 9.119], [-0.0, 1.955, 10.554], [-0.005, 3.957, 0.715], [1.983, 3.961, 2.118], [1.969, 5.954, 3.515], [-0.001, 5.949, 4.961], [-0.004, 3.961, 6.312], [1.955, 3.958, 7.693], [1.973, 5.954, 9.113], [-0.005, 5.977, 10.561], [3.971, 0.004, 0.707], [5.976, 0.032, 2.119], [5.936, 1.979, 3.538], [3.993, 1.979, 4.886], [3.971, 0.031, 6.289], [5.974, 0.004, 7.693], [5.963, 1.978, 9.119], [3.966, 1.982, 10.515], [3.971, 3.962, 0.707], [5.949, 3.935, 2.142], [5.962, 5.954, 3.515], [3.967, 5.954, 4.907], [3.971, 3.935, 6.289], [5.978, 3.962, 7.699], [5.959, 5.953, 9.113], [3.97, 5.95, 10.521]]}}, "superlattice_before_relaxing": {"cell_A": [[7.932, 0.0, 0.0], [0.0, 7.932, 0.0], [0.0, 0.0, 33.891]], "symbols": ["Ge", "Ge", "Ge", "Ge", "Ge", "Ge", "Ge", "Ge", "Ge", "Ge", "Ge", "Ge", "Ge", "Ge", "Ge", "Ge", "Ge", "Ge", "Ge", "Ge", "Ge", "Ge", "Ge", "Ge", "Ge", "Ge", "Ge", "Ge", "Ge", "Ge", "Ge", "Ge", "Ge", "Ge", "Ge", "Ge", "Ge", "Ge", "Ge", "Ge", "Ge", "Ge", "Ge", "Ge", "Ge", "Ge", "Ge", "Ge", "Si", "Ge", "Ge", "Ge", "Si", "Ge", "Ge", "Ge", "Ge", "Ge", "Ge", "Ge", "Si", "Ge", "Ge", "Ge", "Ge", "Ge", "Si", "Si", "Ge", "Ge", "Ge", "Ge", "Ge", "Ge", "Ge", "Ge", "Ge", "Ge", "Ge", "Ge", "Si", "Ge", "Ge", "Ge", "Ge", "Ge", "Ge", "Ge", "Ge", "Ge", "Si", "Si", "Ge", "Ge", "Ge", "Ge"], "positions_A": [[0.0, 0.0, 0.71], [1.983, 0.0, 2.131], [1.983, 1.983, 3.551], [0.0, 1.983, 4.971], [0.0, 0.0, 6.392], [1.983, 0.0, 7.812], [1.983, 1.983, 9.232], [0.0, 1.983, 10.653], [0.0, 0.0, 12.073], [1.983, 0.0, 13.493], [1.983, 1.983, 14.914], [0.0, 1.983, 16.334], [0.0, 3.966, 0.71], [1.983, 3.966, 2.131], [1.983, 5.949, 3.551], [0.0, 5.949, 4.971], [0.0, 3.966, 6.392], [1.983, 3.966, 7.812], [1.983, 5.949, 9.232], [0.0, 5.949, 10.653], [0.0, 3.966, 12.073], [1.983, 3.966, 13.493], [1.983, 5.949, 14.914], [0.0, 5.949, 16.334], [3.966, 0.0, 0.71], [5.949, 0.0, 2.131], [5.949, 1.983, 3.551], [3.966, 1.983, 4.971], [3.966, 0.0, 6.392], [5.949, 0.0, 7.812], [5.949, 1.983, 9.232], [3.966, 1.983, 10.653], [3.966, 0.0, 12.073], [5.949, 0.0, 13.493], [5.949, 1.983, 14.914], [3.966, 1.983, 16.334], [3.966, 3.966, 0.71], [5.949, 3.966, 2.131], [5.949, 5.949, 3.551], [3.966, 5.949, 4.971], [3.966, 3.966, 6.392], [5.949, 3.966, 7.812], [5.949, 5.949, 9.232], [3.966, 5.949, 10.653], [3.966, 3.966, 12.073], [5.949, 3.966, 13.493], [5.949, 5.949, 14.914], [3.966, 5.949, 16.334], [7.927, 0.009, 17.76], [1.955, 0.006, 19.138], [1.999, 1.978, 20.583], [7.905, 1.983, 21.981], [7.929, 0.005, 23.355], [1.959, 0.008, 24.73], [1.969, 1.978, 26.163], [7.932, 1.955, 27.598], [7.927, 3.957, 17.759], [1.983, 3.961, 19.162], [1.969, 5.954, 20.559], [7.931, 5.949, 22.005], [7.929, 3.961, 23.356], [1.955, 3.958, 24.737], [1.973, 5.954, 26.158], [7.928, 5.977, 27.605], [3.971, 0.004, 17.751], [5.976, 0.032, 19.163], [5.936, 1.979, 20.582], [3.993, 1.979, 21.93], [3.971, 0.031, 23.333], [5.974, 0.004, 24.737], [5.963, 1.978, 26.163], [3.966, 1.982, 27.559], [3.971, 3.962, 17.751], [5.949, 3.935, 19.186], [5.962, 5.954, 20.559], [3.967, 5.954, 21.951], [3.971, 3.935, 23.333], [5.978, 3.962, 24.743], [5.959, 5.953, 26.158], [3.97, 5.95, 27.566], [7.927, 0.009, 28.991], [1.955, 0.006, 30.37], [1.999, 1.978, 31.814], [7.905, 1.983, 33.212], [7.927, 3.957, 28.991], [1.983, 3.961, 30.394], [1.969, 5.954, 31.791], [7.931, 5.949, 33.237], [3.971, 0.004, 28.983], [5.976, 0.032, 30.394], [5.936, 1.979, 31.813], [3.993, 1.979, 33.161], [3.971, 3.962, 28.983], [5.949, 3.935, 30.418], [5.962, 5.954, 31.791], [3.967, 5.954, 33.182]]}, "superlattice_after_relaxing": {"cell_A": [[7.932, 0.0, 0.0], [0.0, 7.932, 0.0], [0.0, 0.0, 33.891]], "symbols": ["Ge", "Ge", "Ge", "Ge", "Ge", "Ge", "Ge", "Ge", "Ge", "Ge", "Ge", "Ge", "Ge", "Ge", "Ge", "Ge", "Ge", "Ge", "Ge", "Ge", "Ge", "Ge", "Ge", "Ge", "Ge", "Ge", "Ge", "Ge", "Ge", "Ge", "Ge", "Ge", "Ge", "Ge", "Ge", "Ge", "Ge", "Ge", "Ge", "Ge", "Ge", "Ge", "Ge", "Ge", "Ge", "Ge", "Ge", "Ge", "Si", "Ge", "Ge", "Ge", "Si", "Ge", "Ge", "Ge", "Ge", "Ge", "Ge", "Ge", "Si", "Ge", "Ge", "Ge", "Ge", "Ge", "Si", "Si", "Ge", "Ge", "Ge", "Ge", "Ge", "Ge", "Ge", "Ge", "Ge", "Ge", "Ge", "Ge", "Si", "Ge", "Ge", "Ge", "Ge", "Ge", "Ge", "Ge", "Ge", "Ge", "Si", "Si", "Ge", "Ge", "Ge", "Ge"], "positions_A": [[-0.005, 0.008, 0.723], [1.99, 0.014, 2.125], [1.985, 1.985, 3.559], [0.0, 1.984, 4.976], [0.001, -0.004, 6.391], [1.982, -0.001, 7.817], [1.982, 1.984, 9.237], [0.0, 1.984, 10.658], [0.0, -0.002, 12.076], [1.982, -0.005, 13.499], [1.978, 1.977, 14.919], [-0.002, 1.953, 16.346], [-0.005, 3.958, 0.721], [1.993, 3.953, 2.12], [1.992, 5.948, 3.533], [0.003, 5.948, 4.958], [0.001, 3.97, 6.391], [1.981, 3.967, 7.816], [1.982, 5.948, 9.238], [-0.0, 5.949, 10.657], [0.0, 3.968, 12.079], [1.975, 3.971, 13.512], [1.976, 5.955, 14.939], [-0.008, 5.978, 16.373], [3.972, 0.035, 0.697], [5.943, 0.006, 2.137], [5.947, 1.985, 3.561], [3.966, 1.984, 4.981], [3.964, -0.002, 6.397], [5.949, -0.002, 7.816], [5.949, 1.984, 9.237], [3.965, 1.986, 10.661], [3.964, -0.002, 12.077], [5.949, -0.002, 13.494], [5.952, 1.977, 14.916], [3.966, 1.982, 16.329], [3.972, 3.933, 0.682], [5.94, 3.96, 2.131], [5.94, 5.948, 3.547], [3.963, 5.949, 4.973], [3.964, 3.968, 6.397], [5.95, 3.968, 7.814], [5.948, 5.948, 9.238], [3.965, 5.946, 10.659], [3.964, 3.968, 12.091], [5.956, 3.968, 13.506], [5.956, 5.955, 14.924], [3.974, 5.95, 16.342], [7.926, 0.013, 17.752], [1.953, 0.008, 19.135], [1.998, 1.978, 20.582], [7.906, 1.983, 21.979], [7.93, 0.005, 23.351], [1.959, 0.008, 24.726], [1.968, 1.979, 26.158], [7.933, 1.955, 27.597], [7.925, 3.952, 17.752], [1.98, 3.959, 19.16], [1.967, 5.955, 20.553], [7.932, 5.949, 22.001], [7.93, 3.961, 23.352], [1.955, 3.958, 24.732], [1.972, 5.953, 26.152], [7.929, 5.976, 27.603], [3.972, 0.006, 17.755], [5.979, 0.035, 19.162], [5.937, 1.979, 20.582], [3.993, 1.979, 21.927], [3.972, 0.031, 23.329], [5.976, 0.004, 24.732], [5.965, 1.979, 26.158], [3.967, 1.982, 27.55], [3.972, 3.96, 17.754], [5.951, 3.932, 19.185], [5.965, 5.954, 20.555], [3.967, 5.954, 21.943], [3.972, 3.936, 23.328], [5.98, 3.962, 24.738], [5.961, 5.953, 26.153], [3.971, 5.949, 27.556], [7.928, 0.008, 28.991], [1.962, 0.006, 30.364], [2.008, 1.976, 31.811], [7.904, 1.982, 33.18], [7.928, 3.957, 28.995], [1.99, 3.96, 30.392], [1.98, 5.956, 31.787], [7.931, 5.95, 33.208], [3.971, 0.004, 28.971], [5.971, 0.032, 30.388], [5.926, 1.977, 31.807], [3.994, 1.975, 33.174], [3.971, 3.962, 28.972], [5.942, 3.935, 30.415], [5.952, 5.956, 31.787], [3.967, 5.958, 33.198]]}, "run_times": ["r²SCAN+rVV10 relaxation of a strained layer in VASP, 2 runs (4 to 32 atoms): 134 to 2,229 s each on 16 vCPUs (AMD EPYC).", "r²SCAN and HSE06 levels of a strained layer in VASP, 2 runs (4 to 32 atoms): 226 to 4,023 s each on 16 vCPUs (AMD EPYC).", "r²SCAN levels of a strained layer, without and with spin–orbit coupling, in VASP, 2 runs (4 to 32 atoms): 65 to 1,113 s each on 16 vCPUs (AMD EPYC, Intel Xeon).", "r²SCAN relaxation of the superlattice in VASP (96 atoms): 1,013 s on 60 vCPUs (Intel Xeon)."]}